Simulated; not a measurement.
{"formula": "La6Ru2PdBr3", "space_group": "C2/m", "property": "plasma frequency and Fermi velocity", "method": {"name": "r²SCAN+rVV10", "program": "The DFT code and BoltzTraP2 26.3.1", "known_error": "In our tests on 28 metals, its plasma frequencies missed the measured ones by 13% in the median and were mostly too high, most of all in the magnets Fe and FeSn, at 1.7 and 2.6 times the measured."}, "notes": ["BoltzTraP2 interpolated the bands from 10704 irreducible k-points. The sums over the Fermi surface are at 300 K, without spin–orbit coupling. The plasma frequency is Drude's, unscreened. All electrons are taken to have one mean free path λ, which isn't calculated. Correlations that make electrons heavier are left out."], "structure": {"cell": {"a": 19.637, "b": 4.146, "c": 9.268, "beta": 111.16}, "sites": [["La", "4i", 0.1588, 0, 0.1174], ["La", "4i", 0.1794, 0, 0.5572], ["La", "4i", 0.4816, 0, 0.7635], ["Ru", "4i", 0.3386, 0, 0.669], ["Pd", "2a", 0, 0, 0], ["Br", "2c", 0, 0, 0.5], ["Br", "4i", 0.3325, 0, 0.166]], "relaxed_in": "r²SCAN+rVV10", "starting_structure": "a calculated one from the Alexandria database"}, "values": {"plasma_frequency_eV": 2.35, "rms_fermi_velocity_1e5_m_per_s": 4.08, "resistivity_times_mean_free_path_1e-16_ohm_m2": 38.5, "lowest_plasma_frequency_eV": 0.78, "highest_plasma_frequency_eV": 3.16, "resistivity_times_mean_free_path_along_best_axis_1e-16_ohm_m2": 21.8, "resistivity_times_mean_free_path_along_worst_axis_1e-16_ohm_m2": 294}, "ground_state": {"method": "r²SCAN+rVV10", "program": "dft", "energy_above_hull_meV_per_atom": 0, "magnetic_order": "none"}, "notes_on_the_results": {"notes": ["The plasma frequency is 3.16 eV along b, 2.45 at 28° from [101] and 0.78 at 14° from [10−1], with a root mean square of 2.35. On their own k-mesh, these sums have 0.37 states per eV and atom at the Fermi level.", "The resistivity times λ is 21.8 × 10⁻¹⁶ Ω m² along b, 34.9 at 28° from [101] and 294 at 14° from [10−1], with a harmonic mean of 38.5."]}, "run_times": {"this_property": ["r²SCAN+rVV10 single point with band energies, 20 runs (12 atoms, 160 k-points): from 25 s (bands at 176 k-points) to 3.0 min (bands at 1,158 k-points) on 16 vCPUs, summing to 29 min.", "BoltzTraP2, band interpolation and Boltzmann transport, 4 runs (12 atoms): from 3 s (5 bands, 64 irreducible k-points) to 9 s (6 bands, 1,326 irreducible k-points) on 4 vCPUs (AMD EPYC), summing to 22 s.", "BoltzTraP2, band interpolation and Boltzmann transport, 2 runs (12 atoms, 6 bands): 23 s (3,473 irreducible k-points) and 5.3 min (10,704 irreducible k-points) on 32 vCPUs (Intel Xeon).", "Together these used 11 vCPU-hours."]}}